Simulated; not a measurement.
{"formula": "As2O5", "space_group": "P2_12_12_1", "property": "doping limits", "method": {"name": "r²SCAN supercells of the charged native defects, at one k-point, corrected for their size, and set against HSE06's band edges", "program": "VASP 6.6.1, with our DFT code for the band edges and the permittivity, and pydefect 0.10.1 for the correction", "known_error": "Where two crystals' limits differed by 0.75 eV or more, the one with the lower value had reached the higher measured carrier density in 26 of 26 p-type pairs, mostly against three oxides, and 36 of 47 n-type ones, and in wide gaps the limits can be too hopeful by 0.7 eV or more."}, "notes": ["A limit is the Fermi level at which the first of these native defects costs nothing, and says nothing of whether a dopant dissolves or is shallow.", "The remaining notes are on the crystal's structure and ground state.", "The gap in r²SCAN is typically 20 to 30% too narrow, by our tests."], "caution": "Some of these results are doubtful; see the notes after them.", "values": {"host_band_gap_eV": 3.77, "p_type_limit_above_valence_band_eV": 1.47, "n_type_limit_below_conduction_band_eV": -1.05, "growth_for_these_limits": "the one that needs the least gas", "are_only_lower_bounds": true}, "structure": {"cell": {"a": 4.643, "b": 8.49, "c": 8.692}, "sites": [["As", "4a", 0.1156, 0.0326, 0.284], ["As", "4a", 0.1221, 0.6528, 0.902], ["O", "4a", 0.0492, 0.0049, 0.4748], ["O", "4a", 0.0965, 0.3161, 0.5408], ["O", "4a", 0.1392, 0.1088, 0.7538], ["O", "4a", 0.1755, 0.52, 0.3306], ["O", "4a", 0.2109, 0.2233, 0.2525]], "relaxed_in": "r²SCAN", "starting_structure": "a measured one from the Crystallography Open Database"}, "ground_state": {"method": "r²SCAN", "program": "our DFT code", "energy_above_hull_meV_per_atom": 0, "magnetic_order": "none"}, "notes_on_the_results": {"notes": ["The limits are from vacancies of As and O; interstitial As and O; the antisites O on As and As on O. Of the sites of O, only three were calculated. Net charges are in brackets, with any spin. With its electrons paired, each is taken at its usual charges, or, if it has none, at growing charges of both signs, up to one that is too great for it, and beyond 4 only as far as its ions' full charges lead. Unpaired electrons are tried where one of those states has a level for them. A listed state needn't be the defect's stable one anywhere in the gap, and at a high charge may include carriers that the host traps beside it. The supercell has 84 atoms, and its images lie 9.7 Å apart. There, at one mean-value k-point, away from Γ, VASP relaxed 91 defect structures with PBEsol, and then, with r²SCAN, each defect's best at each charge that it held. A relaxation stops, often at its first step in the second functional, once it is predicted to gain under 4 meV more in the first or 8 meV in the second, and that gain is counted. One that runs out of steps may have up to 50 meV left. The size correction (after Kumagai and Oba) uses a static permittivity of 7.9 to 10.5 by axis.", "Aligned by the mean electrostatic potential, HSE06's valence-band top lies 0.91 eV below r²SCAN's, and its conduction-band bottom 0.38 eV above r²SCAN's, whose gap is 2.48 eV with the supercell's settings. The chemical potentials are bounded by the crystal's competing phases, calculated in our DFT code with r²SCAN at 0 K, and by O₂ at 1000 K and 1 bar, with free energies from CODATA and the NIST-JANAF tables. Any lower form of its own formula is ignored.", "p-type limit: 1.47 eV, counted from the valence-band top into the gap. With the Fermi level there, the O vacancy (2+) costs nothing. This is with chemical potentials, counted from the elements at 0 K, of −1.65 eV for As and −1.03 eV for O, in equilibrium with solid AsO₂ from the Materials Project. By these energies the crystal can't form from O₂ at 1000 K and 1 bar (−1.10 eV for O), so the growth that needs the least of that gas is taken, whether or not it is the best. For p-type doping it is usually the worst.", "In that growth, with the Fermi level at the valence-band top, the formation energies, in the order in which the donors would pin it, are −2.93 eV for the O vacancy (2+), −3.85 eV for interstitial As (3+), −4.03 eV for As on O (5+), −2.07 eV for As on O (3+), −2.53 eV for As on O (4+, spin 1/2), −0.41 eV for the O vacancy (+, spin 1/2), −0.77 eV for interstitial As (2+, spin 1/2), −0.44 eV for As on O (2+, spin 1/2), 1.90 eV for As on O (+), 7.99 eV for O on As (3+), 6.33 eV for O on As (2+, spin 1/2) and 7.55 eV for O on As (+). Where a defect costs more at a greater charge, by these energies it never takes that charge with the Fermi level in the gap. Around the O vacancy (2+), its 2 nearest As (at first 1.79 Å away) move about 0.3 Å outwards.", "n-type limit: −1.05 eV, counted from the conduction-band bottom into the gap, and so inside the band. Only with the Fermi level there would the As vacancy (5−) cost nothing. This is in the same growth.", "In that growth, with the Fermi level at the conduction-band bottom, the formation energies, in the order in which the acceptors would pin it, are 5.27 eV for the As vacancy (5−), 5.10 eV for the As vacancy (4−, spin 1/2), 2.69 eV for interstitial O (2−), 9.39 eV for O on As (6−, spin 1/2), 11.21 eV for O on As (7−), 8.64 eV for O on As (5−), 7.45 eV for O on As (4−, spin 1/2), 5.90 eV for O on As (3−), 2.54 eV for interstitial O (−, spin 1/2), 6.14 eV for O on As (2−, spin 1/2), 4.36 eV for As on O (−) and 7.68 eV for O on As (−). Where a defect costs more at a greater charge, by these energies it never takes that charge with the Fermi level in the gap. Around the As vacancy (5−), its 6 nearest O (at first 1.79 to 1.86 Å away) move by up to 0.7 Å outwards.", "HSE06 often falls short in a gap this wide. DD-RSH-CAM, a hybrid whose exact exchange follows the crystal's screening in r²SCAN, puts the band edges 5.9 eV apart, by our DFT code and without spin–orbit coupling. In oxides that is often 0.5 eV or more too wide. With its edges in place of HSE06's, the same defects would give a p-type limit of 3.00 eV and an n-type limit of −0.45 eV. That can't be trusted across so large a difference, but the limits from HSE06 are probably too hopeful.", "Interstitial As (5+), interstitial As (4+), As on O (7+) and As on O (6+) are left out, since each doesn't hold that charge here, and takes electrons from the valence band or from distant atoms. As on O (3−) and As on O (2−) are left out, since each doesn't hold that charge here, and gives electrons to the conduction band or to distant atoms. Whether a defect holds a charge was tested only in PBEsol or r²SCAN, so a state that is left out might be held with the Fermi level between r²SCAN's band edge and HSE06's. The n-type limit lies beyond r²SCAN's own band edge, so such a state could pin the Fermi level sooner. One of the runs for As on O (7+) gave no usable energy, so a cheaper form may have been missed. A hole or an electron in a wide orbital that is made of a band's own states is taken to move with that band's edge from r²SCAN to HSE06. The formation energies above include that change, which is 0.38 eV for interstitial As (2+, spin 1/2). Far inside a band, a charge state that wasn't calculated can form first. So may one that the defect doesn't hold at the band's edge. Such a limit can therefore be too hopeful, by up to about 1 eV.", "A separate study of the O vacancy found a state at a charge of −2 that isn't counted here. In the same growth it would put the n-type limit at −0.69 eV, so the one that is given may be too hopeful."]}, "run_times": {"this_property": ["Our DFT code, r²SCAN single point (28 atoms, 45 k-points): 20 s on 4 vCPUs (Intel Xeon).", "Our DFT code, HSE06 single point (28 atoms, 45 k-points): 86 s on 16 vCPUs (AMD EPYC).", "Our DFT code, r²SCAN single point with band energies (28 atoms, 72 k-points, bands at 4 k-points): 37 s on 4 vCPUs (Intel Xeon).", "Our DFT code, r²SCAN DFPT Γ-point phonons, permittivity and Born charges with their ground state (28 atoms, 54 k-points, further k-points of its own for the field's response): 2.8 min on 16 vCPUs (AMD EPYC).", "pydefect, finite-size charge corrections, 114 runs: 2 to 4 s each on 4 vCPUs, summing to 4.5 min.", "Our DFT code, r²SCAN DFPT permittivity and Born charges with their ground state (28 atoms, 54 k-points, further k-points of its own for the field's response): 74 s on 16 vCPUs (AMD EPYC).", "Our DFT code, RPA@r²SCAN dielectric matrix at one q-point with its ground state (28 atoms, 2 k-points, 1,429 empty bands, 150 eV screening cutoff): 36 s on 16 vCPUs (AMD EPYC).", "Our DFT code, DD-RSH-CAM single point (28 atoms, 45 k-points): 5.6 min on 16 vCPUs (AMD EPYC).", "Its runs, timed or not, include those on the perfect crystal, and any on an element, but not those behind its hull of competing phases."]}}